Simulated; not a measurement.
{"formula": "Ca4TiN4", "space_group": "P-1", "property": "point defect", "of": {"defect": "C on N's site", "site": ["N", "2i", 0.1186, 0.1674, 0.5718]}, "method": {"name": "r²SCAN supercell at one k-point, searched from several starting structures in PBEsol, relaxed in VASP, given its energies by single points in our DFT code, corrected for its size, and set against HSE06's band edges", "program": "VASP 6.6.1 for the supercells' structures, with our DFT code for their energies, our DFT code for the band edges and the permittivity, and pydefect 0.10.1 for the correction", "known_error": "Twenty-four acceptors' levels were 0.26 eV from measured ones on average, and mostly too deep; formation energies were 0.5 eV off for Schottky and Frenkel pairs, nearly all in halides, and a like calculation of neutral oxygen vacancies was 0.8 eV off. All those tests but the oxygen vacancies' had VASP's energies for the supercells, and not our DFT code's. The cells weren't relaxed again in our DFT code, which would usually change the energies only slightly. A capture's relaxation and emission peak are more sensitive to that."}, "notes": ["N₂ is taken as no richer than at 1000 K and 1 bar, and all else is at 0 K.", "Each charge's spin was chosen at a k-point that splits degenerate levels, and in PBEsol unless another came close there, so a higher one may be the true one. Only the nearest neighbours are listed, so longer bonds may be left out. HSE06 often makes so wide a gap too narrow, by a few tenths of an eV or, in the widest, by over 2 eV, so levels may lie further from one edge or both than is given, and one just inside the true gap may be missed. The edges' error also passes into the formation energies of charged states, and of those with a shallow or localised carrier.", "The remaining notes are on the crystal's structure and ground state.", "The gap in r²SCAN is typically 20 to 30% too narrow, by our tests."], "structure": {"cell": {"a": 5.972, "b": 6.009, "c": 8.957, "alpha": 71.69, "beta": 79.55, "gamma": 67.97}, "sites": [["Ca", "2i", 0.2287, 0.4204, 0.3231], ["Ca", "2i", 0.2358, 0.9543, 0.1063], ["Ca", "2i", 0.2611, 0.7703, 0.5189], ["Ca", "2i", 0.2706, 0.5191, 0.9274], ["Ti", "2i", 0.284, 0.1523, 0.7435], ["N", "2i", 0.0294, 0.2916, 0.8898], ["N", "2i", 0.1186, 0.1674, 0.5718], ["N", "2i", 0.482, 0.3649, 0.696], ["N", "2i", 0.487, 0.824, 0.8639]], "relaxed_in": "r²SCAN", "starting_structure": "a measured one from the Crystallography Open Database"}, "values": {"host_band_gap_eV": 2.48, "stable_charges": null, "transition_levels": [{"charges": "+1/0", "above_valence_band_eV": null, "below_conduction_band_eV": null}, {"charges": "0/-1", "above_valence_band_eV": null, "below_conduction_band_eV": null}], "formation_energy_with_fermi_level_at_valence_band_top_eV": {"+1": null, "0": 1.61, "-1": 2.96}, "formation_energy_with_fermi_level_in_mid_gap_eV": null, "growth_for_these_energies": {"favours_the_defect": "most", "chemical_potentials_from_elements_at_0_K_eV": {"C": -0.45, "N": -2.65}, "in_equilibrium_with": ["solid Ca₂C₃ from our own calculations", "solid Ca₂N from the Materials Project", "solid Ti₅C₄N from Alexandria"]}, "unpaired_electrons": {"+1": null, "0": 1, "-1": 0}, "capture_of_a_carrier": {"charge_before": -1, "captures": "hole", "zero_phonon_line_eV": 1.35, "relaxation_energy_eV": 0.45, "mean_phonon_energy_meV": 59, "huang_rhys_factor": 7.6, "classical_barrier_to_nonradiative_capture_eV": 0.45, "emission_peak_if_radiative_eV": 0.9, "emission_width_at_300_K_eV": 0.43}}, "ground_state": {"method": "r²SCAN", "program": "our DFT code", "energy_above_hull_meV_per_atom": 0, "magnetic_order": "none"}, "notes_on_the_results": {"notes": ["Charges from +1 to −1 were calculated, in a supercell of 54 atoms whose images lie 9.8 Å apart. There, at one mean-value k-point, away from Γ, VASP relaxed twelve defect structures with PBEsol, and then, with r²SCAN, the best at each charge that the defect held. A relaxation stops, often at its first step in the second functional, once it is predicted to gain under 4 meV more in the first or 8 meV in the second, and that gain is counted. One that runs out of steps may have up to 50 meV left. The size correction (after Kumagai and Oba) uses a static permittivity of 14.0 to 18.1 by axis. Of three sites it is on the one that is lowest at a charge of −1, by 0.28 and 0.36 eV in PBEsol. Its other charges were started only there, and on another site its levels may differ. Of the four sites that N has, only three were calculated.", "Aligned by the mean electrostatic potential, HSE06's valence-band top lies 0.46 eV below r²SCAN's, and its conduction-band bottom 0.10 eV above r²SCAN's, whose gap is 1.93 eV with the supercell's settings. Unless it is said below, a deep level stays put while those edges move, so its depth changes by that edge's shift.", "The formation energies and levels are from single points in our DFT code with r²SCAN, at the same k-point, on the structures that VASP relaxed: the perfect cell's and the defect's at charges of +1, 0 and −1, and also as the trapped hole distorts it. The elements' energies are our DFT code's too, as the chemical potentials are. The structures, the spins, the orbitals that decide which states count and the relaxation that follows a capture are VASP's. So are r²SCAN's own gap and band edges above.", "At a charge of −1, it has 1 Ti at 2.00 Å and 3 Ca at 2.44 to 2.48 Å, where N had 1 Ti at 1.94 Å and 3 Ca at 2.40 Å. At a charge of 0, with one unpaired electron and 56% of the atoms' spin on one C, it has 1 Ti at 2.05 Å and 3 Ca at 2.40 to 2.50 Å, where N had 1 Ti at 1.94 Å and 3 Ca at 2.40 Å. At a charge of +1, with two unpaired electrons and 52% of the atoms' spin on one C, it has 1 Ti at 2.10 Å and 3 Ca at 2.50 to 2.55 Å, where N had 1 Ti at 1.94 Å and 3 Ca at 2.40 Å.", "At a charge of −1 the defect can capture a hole from the valence-band top, which frees 1.35 eV. The atoms then move, by 1.2 amu^½ Å in mass-weighted distance, and give 0.45 eV to phonons, so the emission peaks at 0.90 eV. Of that relaxation, 0.23 eV is the correction for the cell's size, mostly for the ions' polarisation beyond it. The motion and its forces are only those within the cell. By the forces that set off that motion, the phonons' mean energy is 59 meV, and so the Huang–Rhys factor is 7.6. That makes the band 0.38 eV wide at half its height in the cold, and 0.43 eV at 300 K. The two states' parabolas cross 0.45 eV up, which is the classical barrier to capture without light. Any error in HSE06's gap passes into these energies. Stiff modes rule the phonons' mean energy, so the Huang–Rhys factor is a lower bound. In our tests in GaN, this method's emission peaks were 0.15 to 0.9 eV too low.", "With two or more holes, this defect may have a lower structure than the search found, since the atoms around it can then bond or move in more ways than were tried. So the values that this is likeliest to change aren't given, and the others are for the structures that were found."]}, "run_times": {"this_property": ["Our DFT code, r²SCAN single point, 6 runs: from 10 s (18 atoms, 32 k-points) to 2.4 min (54 atoms, 1 k-point, spin-polarised) on 4 vCPUs, summing to 6.2 min.", "Our DFT code, HSE06 single point (18 atoms, 32 k-points): 2.0 min on 16 vCPUs (AMD EPYC).", "Our DFT code, r²SCAN single point with band energies (18 atoms, 75 k-points, bands at 4 k-points): 7 s on 16 vCPUs (AMD EPYC).", "Our DFT code, r²SCAN single point with band energies (18 atoms, 75 k-points, bands at 13 k-points): 69 s on 4 vCPUs (Intel Xeon).", "Our DFT code, r²SCAN DFPT Γ-point phonons, permittivity and Born charges with their ground state (18 atoms, 60 k-points, further k-points of its own for the field's response): 84 s on 16 vCPUs (AMD EPYC).", "pydefect, finite-size charge corrections, 20 runs: 2 to 3 s each on 4 vCPUs, summing to 46 s.", "Its runs, timed or not, include those on the perfect crystal, and any on an element, but not those behind its hull of competing phases."]}}